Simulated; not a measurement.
{"formula": "NiPt3Ag2", "space_group": "P-3m1", "property": "electric field gradients and quadrupole couplings", "method": {"name": "r²SCAN", "program": "dft", "known_error": "In our tests on 74 crystals, none a known magnet or with a U, 83 quadrupole couplings lay typically 10% from the measured ones, but small ones can be far off, and in four salts with nearly degenerate d orbitals Fe's Mössbauer splittings were mostly 1.6 to 3 times too large."}, "notes": ["Spin–orbit coupling is left out, which can move the gradients at and beside Pt. In our tests it moved some heavy elements' by next to nothing, and Bi's in Bi₂Se₃ by over half.", "The gradients are those of the magnetic state, whose order, uneven filling of the orbitals or slight distortion can give a site a gradient or an asymmetry that the structure's symmetry forbids.", "The remaining notes are on the crystal's structure and ground state.", "r²SCAN can give a metal moments that are too large, or that the real one lacks, and can choose the wrong order."], "caution": "Some of these results are doubtful; see the notes after them.", "structure": {"cell": {"a": 2.775, "c": 13.675}, "sites": [["Ni", "1a", 0, 0, 0], ["Pt", "1b", 0, 0, 0.5], ["Pt", "2d", "1/3", "2/3", 0.1485], ["Ag", "2d", "1/3", "2/3", 0.6744]], "relaxed_in": "r²SCAN", "starting_structure": "a calculated one from the Open Quantum Materials Database"}, "values": {"sites": null}, "ground_state": {"method": "r²SCAN", "program": "dft", "energy_above_hull_meV_per_atom": 15, "magnetic_order": "ferromagnetic", "kind_of_order_is_decided_in_this_method": false}, "notes_on_the_results": {"notes": ["The gradients are for atoms at rest. Vzz is the tensor's principal value of largest size, in 10²¹ V/m², and η its asymmetry. A site's number counts its element's sites in the structure's order. None is given as a value, since a gradient at Pt didn't settle.", "The gradient at Pt1 didn't settle, since its Vzz of about +2.65 changes by 1.15 on a coarser mesh of k-points.", "At Pt2, Vzz = +11.9 along c and η = 0.", "By Löwdin's projections, Pt2's d orbitals hold 9.06 electrons, and dxy + dx²−y² − (dxz + dyz)/2 − dz² is −0.11, with z along the axis of Vzz. These counts move charge from anions to cations, so they compare only between sites with like neighbours, and to about 0.03 electron. A positive imbalance makes Vzz more positive, but uneven p orbitals, which aren't counted, often outweigh it.", "Vzz at other sites: Ni −1.89, Ag −4.37.", "At another element's site that isn't called unsure, a coarser mesh of k-points may change the gradient by up to a quarter, or by 0.04 × 10²¹ V/m² where it is small.", "The remaining notes are on the crystal's structure and ground state.", "The magnetic order is undecided, since the lowest states are too close to rank with confidence."]}, "run_times": {"this_property": ["r²SCAN single point with electric field gradients, 2 runs (6 atoms, spin-polarised, 800 eV cutoff): 53 s (2,304 k-points) and 91 s (4,500 k-points) on 16 vCPUs (AMD EPYC).", "r²SCAN single point (6 atoms, 1,200 k-points, spin-polarised): 83 s on 4 vCPUs (AMD EPYC).", "Together these used 44 vCPU-minutes."]}}